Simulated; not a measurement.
{"formula": "SrH2Cl2", "space_group": "C2/m", "property": "electric field gradients and quadrupole couplings", "method": {"name": "r²SCAN+rVV10", "program": "dft", "known_error": "In our tests on 74 crystals, 83 quadrupole couplings of various elements lay typically 10% from the measured ones, and within 25% four times in five, though small ones can be far off."}, "notes": ["The gradients are for atoms at rest. Vzz is the tensor's principal value of largest size. A coupling is the size of eQVzz/h, for the isotope's tabulated quadrupole moment Q (Stone, IAEA, INDC(NDS)-0833, 2021).", "Our tests had no ²H.", "The remaining notes are on the crystal's structure and ground state.", "The gap in r²SCAN+rVV10 is typically 20 to 30% too narrow, by our tests."], "structure": {"cell": {"a": 7.724, "b": 4.424, "c": 7.252, "beta": 109.02}, "sites": [["Sr", "2a", 0, 0, 0], ["H", "4i", 0.4537, 0, 0.5052], ["Cl", "4i", 0.2713, 0, 0.8003]], "relaxed_in": "r²SCAN+rVV10", "starting_structure": "a calculated one from the Alexandria database"}, "values": {"sites": {"Sr": {"Vzz_1e21_V_per_m2": 5.05, "asymmetry": 0.01, "isotope": "87Sr", "quadrupole_coupling_size_MHz": 37.3, "highest_NQR_line_MHz": 6.21}, "H": {"Vzz_1e21_V_per_m2": 3.24, "asymmetry": 0.01, "isotope": "2H", "quadrupole_coupling_size_MHz": 0.224, "highest_NQR_line_MHz": 0.169}, "Cl": {"Vzz_1e21_V_per_m2": -1.73, "asymmetry": 0.02, "Vzz_axis": "at 61° to its shortest bond (to Sr)", "isotope": "35Cl", "quadrupole_coupling_size_MHz": 3.42, "highest_NQR_line_MHz": 1.71}}}, "ground_state": {"method": "r²SCAN+rVV10", "program": "dft", "energy_above_hull_meV_per_atom": 75, "magnetic_order": "none"}, "notes_on_the_results": {"notes": ["By Löwdin's projections, Cl's p orbital along the axis of Vzz holds 1.86 electrons, and the two across it 1.83 each on average. These counts move charge from anions to cations, so they compare only between sites with like neighbours, and to about 0.03 electron. In our tests an imbalance of under 0.2 electron followed the gradient poorly."]}, "run_times": {"this_property": ["r²SCAN+rVV10 single point with electric field gradients (5 atoms, 375 k-points): 14 s on 4 vCPUs (Intel Xeon).", "r²SCAN+rVV10 single point (5 atoms, 375 k-points): 19 s on 4 vCPUs (Intel Xeon).", "Together these used 2.2 vCPU-minutes."]}}